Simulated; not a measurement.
{"formula": "Ba2PH", "space_group": "P2_1/c", "property": "relaxed structure and formation energy", "method": {"name": "r²SCAN+rVV10", "program": "dft"}, "notes": ["A learned potential took the relaxation's first steps, and DFT finished it. No distortion of lower symmetry was looked for, except any that an order of spins or orbitals brings, so the crystal may be unstable against one.", "The hull is built from a list of measured and predicted phases of these elements, in the same method. Most of those were relaxed by a learned potential and then loosely by DFT, which in a few left the potential's cell as it was.", "The formation energy leaves out zero-point energy, which matters with so much hydrogen.", "A label such as Ba1 counts that element's sites, in the structure's order.", "The formation energy is relative to bcc Ba, black P (measured enthalpies usually start from red P or else from white P, which lies higher) and H₂ molecules.", "Our list of phases has no other structure of this formula, so none was compared.", "The gap in r²SCAN+rVV10 is typically 20 to 30% too narrow, by our tests."], "values": {"formation_energy_eV_per_atom": -1.047, "energy_above_hull_meV_per_atom": 9, "cohesive_energy_eV_per_atom": 3.63, "band_gap_eV": 1.41, "gap_is_direct": true, "least_direct_gap_eV": 1.41, "density_g_per_cm3": 4.36, "volume_Å3_per_atom": 29.17, "magnetic_order": "none", "dimensions_of_bonding": 3, "is_polar": false, "nearest_neighbours_Å": {"Ba–H": 2.66, "Ba–P": 3.23}, "neighbours": {"Ba1": "3 H (1 at 2.66, 1 at 2.70 and 1 at 3.06 Å) and 3 P (1 at 3.26, 1 at 3.31 and 1 at 3.32 Å) [BaH₃P₃ octahedron, uneven bonds, angles 72 to 120°]", "Ba2": "2 H at 2.72 and 3.05 Å and 4 P at 3.23 to 3.36 Å [BaH₂P₄ octahedron, uneven bonds, angles 69 to 104°]", "P": "7 Ba at 3.23 to 3.36 Å", "H": "5 Ba (3 at 2.66 to 2.72 and 2 at 3.05 to 3.06 Å)"}, "shortest_distances_of_other_pairs_Å": {"Ba–Ba": 3.73}, "lowest_mixture_of_other_formulas": [{"formula": "Ba5P3H", "space_group": "P6_3/mcm", "share_of_atoms": 0.75, "formation_energy_eV_per_atom": -1.187, "structure_is_by_analogy": true}, {"formula": "BaH2", "space_group": "Pnma", "share_of_atoms": 0.25, "formation_energy_eV_per_atom": -0.661, "structure_is_from": "the Materials Project"}], "energy_above_that_mixture_meV_per_atom": 9}, "structure": {"cell": {"a": 7.656, "b": 8.421, "c": 7.456, "beta": 103.88}, "sites": [["Ba", "4e", 0.0743, 0.1223, 0.2667], ["Ba", "4e", 0.4182, 0.7379, 0.4804], ["P", "4e", 0.2986, 0.0591, 0.6903], ["H", "4e", 0.1411, 0.6578, 0.6334]], "relaxed_in": "r²SCAN+rVV10", "before_relaxation": {"source": "a guess, made by putting other elements into another crystal's structure, and relaxing or resizing it with learned potentials", "space_group": "P2_1/c", "cell": {"a": 7.706, "b": 8.418, "c": 7.532, "beta": 103.68}, "sites": [["Ba", "4e", 0.074, 0.1237, 0.2708], ["Ba", "4e", 0.4202, 0.7386, 0.48], ["P", "4e", 0.298, 0.0584, 0.6916], ["H", "4e", 0.1412, 0.6528, 0.6309]]}}, "notes_on_the_results": {"notes": ["Through its 3 P and 3 H, Ba1 shares a face with 1 Ba, edges with 9 Ba, and corners with 9 Ba (Ba–P/H–Ba 94 to 163°). Through its 4 P and 2 H, Ba2 shares faces with 3 Ba, edges with 5 Ba, and corners with 13 Ba (Ba–P/H–Ba 94 to 163°).", "The relaxed crystal is itself among the listed phases, one built by analogy with a form of Sr₂PH.", "No moments survive from a start with parallel spins.", "The band gap is direct, at the zone-boundary point k = (0.5, 0, 0). Here k is in the reciprocal axes of the conventional cell."], "on_the_method": {"known_error": "On compounds with a large volume per atom in our tests, it missed measured formation enthalpies by 0.06 eV per atom and volumes by 1.7% on average. Its competing phases and elements may have used any of our builds. Put on one zero, their energies agreed within 0.13 meV per atom in nine of ten, but about one magnetic run in fifty ended in another state."}}, "run_times": {"relaxation_and_ground_state": ["The learned potential PET-MAD, first guess at the structure, which DFT may not use (16 atoms): 12 s on 4 vCPUs (AMD EPYC).", "r²SCAN+rVV10 single point, 2 runs (16 atoms): 6 s (3×3×3 k-mesh, spin-polarised) and 9 s (90 k-points) on 16 vCPUs (AMD EPYC).", "r²SCAN+rVV10 relaxation (16 atoms, 3×3×3 k-mesh, 5 steps): 9 s on 16 vCPUs (AMD EPYC).", "r²SCAN+rVV10 single point with band energies, 2 runs (16 atoms, 3×3×3 k-mesh): 6 s (bands at 17 k-points) and 12 s (bands at 72 k-points) on 16 vCPUs (AMD EPYC).", "Together these used 12 vCPU-minutes."]}}